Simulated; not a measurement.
{"formula": "NaPbB5O9", "space_group": "P2_1/c", "property": "point defect", "of": {"defect": "B vacancy", "site": ["B", "4e", 0.4105, 0.562, 0.1314]}, "method": {"name": "HSE06 supercell at one k-point, with the atoms held where r²SCAN left them after a search in PBEsol, and corrected for its size", "program": "VASP 6.6.1, with our DFT code for the band gap and the permittivities, and pydefect 0.10.1 for the correction"}, "notes": ["Only the nearest neighbours are listed, so longer bonds may be left out.", "The remaining notes are on the crystal's structure and ground state.", "The gap in r²SCAN is typically 20 to 30% too narrow, by our tests.", "With spin–orbit coupling a gap in r²SCAN is usually too narrow, so it needn't be nearer the real one than the gap without."], "caution": "Some of these results are doubtful; see the notes after them.", "values": {"host_band_gap_eV": 5.95, "stable_charges": [2, 1, 0, -1, -3], "transition_levels": [{"charges": "+2/+1", "above_valence_band_eV": 0.22, "below_conduction_band_eV": 5.72}, {"charges": "+1/0", "above_valence_band_eV": 2.16, "below_conduction_band_eV": 3.79}, {"charges": "0/-1", "above_valence_band_eV": 2.24, "below_conduction_band_eV": 3.71}, {"charges": "-1/-3", "above_valence_band_eV": 3.12, "below_conduction_band_eV": 2.83}]}, "structure": {"cell": {"a": 6.525, "b": 13.067, "c": 8.594, "beta": 104.74}, "sites": [["Na", "4e", 0.0351, 0.0886, 0.3704], ["Pb", "4e", 0.4107, 0.7112, 0.4442], ["B", "4e", 0.0449, 0.1516, 0.8535], ["B", "4e", 0.0806, 0.2455, 0.1178], ["B", "4e", 0.2934, 0.5516, 0.7538], ["B", "4e", 0.3349, 0.1129, 0.7257], ["B", "4e", 0.4105, 0.562, 0.1314], ["O", "4e", 0.0044, 0.6733, 0.4933], ["O", "4e", 0.0107, 0.7436, 0.7556], ["O", "4e", 0.0828, 0.5636, 0.7211], ["O", "4e", 0.2463, 0.1934, 0.6024], ["O", "4e", 0.267, 0.1287, 0.8706], ["O", "4e", 0.2722, 0.0139, 0.6492], ["O", "4e", 0.3334, 0.6526, 0.0731], ["O", "4e", 0.3715, 0.0426, 0.3181], ["O", "4e", 0.4309, 0.6264, 0.7312]], "relaxed_in": "r²SCAN", "starting_structure": "a measured one from the Crystallography Open Database"}, "ground_state": {"method": "r²SCAN", "program": "our DFT code", "energy_above_hull_meV_per_atom": 0, "magnetic_order": "none"}, "notes_on_the_results": {"notes": ["Charges from +3 to −3 were calculated, in a supercell of 128 atoms whose images lie 9.4 Å apart. There, at one mean-value k-point, away from Γ, VASP relaxed 46 defect structures with PBEsol, and then, with r²SCAN, the best at each charge that the defect held. A relaxation stops, often at its first step in the second functional, once it is predicted to gain under 4 meV more in the first or 8 meV in the second, and that gain is counted. One that runs out of steps may have up to 50 meV left. The size correction (after Kumagai and Oba) uses a static permittivity of 6.2 to 10.6 by axis. Of three sites it is on the one that is lowest at a charge of −3, by 0.27 and 0.62 eV in PBEsol. Its other charges were started only there, and on another site its levels may differ. Of the five sites that B has, only three were calculated.", "VASP then ran HSE06 on six of the defect's structures and on the perfect cell, with the atoms held. Those are the states that were stable in r²SCAN or might become so, and the hybrid hasn't tested any other charge. The valence-band top is the perfect cell's highest level, moved by r²SCAN's step from its k-point to the true top, and the gap of 5.9 eV is HSE06's by our DFT code. These values leave out spin–orbit coupling, which narrows the ground state's gap by 0.43 eV.", "As the Fermi level rises through the gap, the defect's charge goes from +2 to +1, then 0, then −1, then −3. (+2/+1) lies 0.22 eV above the valence-band top and 5.72 eV below the conduction-band bottom. (+1/0) lies 2.16 eV above the valence-band top and 3.79 eV below the conduction-band bottom. (0/−1) lies 2.24 eV above the valence-band top and 3.71 eV below the conduction-band bottom. (−1/−3) lies 3.12 eV above the valence-band top and 2.83 eV below the conduction-band bottom. It takes more than one electron at once (negative U), and there the charge −2 lies 0.37 eV higher.", "Counting from the valence-band top, the study from r²SCAN's energies, in the same gap, has (+2/+1) at 0.46 eV; (+1/0) at 1.96 eV; (0/−1) at 2.21 eV; (−1/−3) at 3.05 eV.", "At a charge of −3, one Pb atom nearby moves 1.7 Å towards the site, and then has 3 O at 2.15 to 2.32 Å. At a charge of −1, one Pb atom nearby moves 1.6 Å towards the site, and then has 4 O at 2.27 to 2.70 Å, and two O have formed a bond of 1.49 Å. At a charge of 0, with one unpaired electron and 90% of the atoms' spin on two O, one O atom nearby moves 1.6 Å, into the empty site, and then has 1 O at 1.34 Å. At a charge of +1, one O atom nearby moves 1.5 Å, into the empty site, and then has 2 O at 1.43 to 1.48 Å. At a charge of +2, with one unpaired electron and 95% of the atoms' spin on two O, one O atom nearby moves 1.1 Å, into the empty site, and then has 1 O at 1.27 Å, while one other O atom moves 0.7 Å towards the site.", "At a charge of 0, HSE06 leaves a force of 1.2 eV/Å, net of any in the perfect cell, on an atom, so that state might gain up to some tenths of an eV by relaxing.", "At a charge of −1 or above, the vacancy's holes can bond the anions around it in many ways. So further starting structures brought those anions together, or moved one towards the empty site. The most promising new structures, if any, were also relaxed in r²SCAN, and count where it finds them clearly lower. A still lower one isn't ruled out. That near the valence-band top, and at so high a charge, (+2/+1) may not lie in the gap at all, given the error of the correction for the cell's size.", "The charge 0 is stable by only 0.04 eV, which is within this method's error, so it may not be stable at all. In the study in r²SCAN, the last hole at a charge of +2 is bound hardly more deeply, if at all, than one that traps itself in the perfect crystal, which gains 1.08 eV with its self-interaction avoided. So it may belong or pass to the host, and that charge may not be stable. In such a compound of Pb, HSE06's gap may be too wide as well as too narrow, and the levels' depths err with it.", "The remaining notes are on the crystal's structure and ground state.", "The ground state's band edges weren't searched for again with spin–orbit coupling, so its gap with that may be too wide."], "on_the_method": {"known_error": "This sort of defect wasn't checked systematically, but donors' levels deeper than 0.1 eV were 0.3 eV from measured ones on average, and anion vacancies' 0.5 eV."}}, "run_times": {"this_property": ["Our DFT code, r²SCAN single point (64 atoms, 20 k-points): 11 s on 16 vCPUs (AMD EPYC).", "Our DFT code, HSE06 single point with band energies (64 atoms, 8 k-points, bands at 1 k-point): 4.0 min on 32 vCPUs (AMD EPYC).", "Our DFT code, r²SCAN single point with band energies (64 atoms, 45 k-points, bands at 4 k-points): 17 s on 16 vCPUs (AMD EPYC).", "Our DFT code, r²SCAN DFPT Γ-point phonons, permittivity and Born charges with their ground state (64 atoms, 20 k-points, further k-points of its own for the field's response): 5.8 min on 16 vCPUs (AMD EPYC).", "pydefect, finite-size charge corrections, 55 runs: 2 to 4 s each on 4 vCPUs, summing to 3.0 min.", "Its runs, timed or not, include those on the perfect crystal, and the semilocal search for the defect's structures."]}}